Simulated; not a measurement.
{"formula": "Ba4CaCl10", "space_group": "R-3m", "property": "effective masses", "method": {"name": "r²SCAN+rVV10 without spin–orbit coupling or phonons, as the bare bands' conductivity masses, averaged over each edge's carriers at 300 K", "program": "The DFT code and BoltzTraP2 26.3.1", "known_error": "We have no test on bands as narrow as its holes', whose masses depend strongly on the functional, and whose real carriers often hop as small polarons, while in our tests the electrons' masses of 12 semiconductors were 8% off HSE06's."}, "notes": ["A carrier's mass is the harmonic mean over directions.", "The distance to the next band is the least at one k-point, among the states within 0.1 eV of the edge.", "Values are capped at 50 mₑ. A heavier mass is only rough, and the interpolation's noise can make it far too light.", "Coordinates of k are in the reciprocal axes of the conventional cell.", "The remaining notes are on the crystal's structure and ground state.", "The gap of a halide in r²SCAN+rVV10 is typically 25 to 35% too narrow, by our tests."], "structure": {"cell": {"a": 5.091, "c": 61.627}, "sites": [["Ba", "6c", 0, 0, 0.2013], ["Ba", "6c", 0, 0, 0.396], ["Ca", "3a", 0, 0, 0], ["Cl", "6c", 0, 0, 0.045], ["Cl", "6c", 0, 0, 0.1498], ["Cl", "6c", 0, 0, 0.2529], ["Cl", "6c", 0, 0, 0.3456], ["Cl", "6c", 0, 0, 0.4477]], "relaxed_in": "r²SCAN+rVV10", "starting_structure": "a calculated one, made by putting other elements into a structure from the Materials Project or the Crystallography Open Database and relaxing it with the learned potential PET-OMat"}, "values": {"electron_mass_mₑ": 1.1, "electron_masses_by_direction_mₑ": {"in the ab plane": 1.1, "along c": 1.3}, "electron_density_of_states_mass_mₑ": 2.1, "effective_density_of_conduction_states_at_300_K_per_cm3": 7.7e+19, "conduction_bottom_at": "zone-boundary point k = (0, 0.5, 1)", "distance_to_the_next_conduction_band_eV": 0.05, "hole_mass_mₑ": 6.4, "hole_masses_by_direction_mₑ": {"in the ab plane": 4.3, "along c": "over 50"}, "hole_density_of_states_mass_mₑ": 11, "effective_density_of_valence_states_at_300_K_per_cm3": 8.6e+20, "valence_top_at": "near k = (0.33, 0.33, 0.5)", "distance_to_the_next_valence_band_eV": 0.1}, "ground_state": {"method": "r²SCAN+rVV10", "program": "dft", "energy_above_hull_meV_per_atom": 33, "magnetic_order": "none"}, "notes_on_the_results": {"notes": ["The valence band comes within 0.02 eV of its top at the zone-boundary point k = (0, 0.5, 1) too.", "Holes, whose edge lies at a point near k = (0.33, 0.33, 0.5): 4.26 mₑ in the ab plane and 1800 along c, with a harmonic mean of 6.38. Their band comes within 0.02 eV of that edge at the zone-boundary point k = (0, 0.5, 1), where the gap counts as direct. Their density-of-states mass, with all bands and valleys, is 10.6 mₑ. At the edge's own wavevector, the next band lies 0.21 eV lower. Among the states within 0.1 eV of the edge, that vertical distance falls to about 0.10 eV."]}, "run_times": {"this_property": ["r²SCAN+rVV10 single point with band energies, 5 runs (15 atoms, 25 k-points): from 6 s (bands at 20 k-points) to 40 s (bands at 320 k-points) on 16 vCPUs (Intel Xeon), summing to 2.0 min.", "r²SCAN+rVV10 single point with band energies (15 atoms, 25 k-points, bands at 1 k-point): 8 s on 4 vCPUs (Intel Xeon).", "BoltzTraP2, band interpolation and Boltzmann transport (15 atoms, 6 bands, 224 irreducible k-points): 3 s on 4 vCPUs (Intel Xeon).", "Together these used 33 vCPU-minutes."]}}